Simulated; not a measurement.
{"conductor": "Cu (fcc)", "boundary": "Σ5 (001) twist boundary", "disorientation_deg": 36.9, "guest": "H", "series": ["The resistance that guests add to the Σ5 (001) twist boundary of Cu (fcc)", "The resistance that H adds to conductors' grain boundaries"], "method": "Landauer transmission at zero bias between two semi-infinite perfect crystals, from plane-wave PAW DFT in our DFT code, in r²SCAN, PBEsol and LAK (the meta-GGA of Lebeda, Aschebrock and Kümmel), all on one structure. The junction's potential comes from a slab of 141 atoms, with about 15 Å or more of each crystal, k-points that span 38 Å or more, a Gaussian smearing of 0.1 eV and no search for lower electronic states. Each crystal's potential comes from a bulk run of its own. The plane waves fade out smoothly around 510 eV in r²SCAN, 480 eV in PBEsol and 570 eV in LAK. The conductance per area, G, is averaged over the electrons' energies at 300 K, with the atoms at rest, and is summed over 936 inequivalent k-points in r²SCAN, which the program refined. With G₁ and G₂ the perfect crystals' ballistic conductances, the specific resistance is 1/G − (1/G₁ + 1/G₂)/2, a formula that takes the arriving electrons' directions to be randomised. 1 fΩ m² is 10⁻¹⁵ Ω m². Those sizes and methods are of the cell with 3.13 guests per nm². The clean boundary has the same cutoffs, in its own repeat.", "structure_found_by": "The clean boundary is flat, ordered and at 0 K. 11,328 trials on interatomic potentials, ranked by the learned potential PET-MAD, proposed its forms. r²SCAN relaxed the best in a periodic bicrystal, whose boundaries are about 14 Å apart, and this is the lowest that ended soundly, or the simplest that ties with it. It was then set between two perfect crystals at r²SCAN's lattice, which were held at the offset of that bicrystal's grains, and r²SCAN relaxed the 22 Å between them again, in a slab with about 7 Å or more of each. At 1.56 guests per nm², a learned potential proposed the guest's sites, r²SCAN relaxed 17 of them, and the lowest sound one was taken. Each denser cell starts from that site in a smaller repeat, with no new search, so it needn't be the lowest form at its coverage, and whether it would form wasn't calculated. Every cell was relaxed as a bicrystal with guests at one of its two boundaries, whose grains could part and slide, and then between perfect crystals as the clean one was. The guests are an ordered array, and not a random one. The dilute guest had no moment over 0.1 μB, so no cell has spin.", "tests": "On 15 ordered grain boundaries in 11 conductors, 25 Å of each crystal in the slab changed the resistance by at most 0.5%. Relaxing a region about 10 Å thicker around each of those boundaries changed its resistance by at most 2%. As a second code, SIESTA with TBtrans repeated 200 of our smaller ordered boundaries in PBEsol, on the same structures and by the same formula. Of those, 95 had a guest, and 183 were drawn at random. It gave no result on 2 more. Our DFT code's whole resistance differed from SIESTA's by a median 1.3%, and by at most 20%. In seven null tests, in which the guest was the host's own atom in a shaken supercell, the resistance came within 1.5% of the clean boundary's, and our margin for a real change is twice that. Without the refined run, what the guests add in the main method moved by a median 0.2% of the clean boundary's resistance, and by at most 3%, in 51 cells of 19 cases. A null test at copper's coherent twin was then 3.6% off, so without that run the margin is 7% at a boundary that reflects under a tenth.", "lab_check": "We found no usable measurement of what a known amount of an impurity adds to a boundary's resistance. On elemental metals' clean boundaries this method missed its lab check, as in earlier studies, since real polycrystals resisted up to several times as much.", "the_dilute_site": {"about": "In r²SCAN, PBEsol and RPBE, on r²SCAN's structures, scaled to each method's lattice, at a fixed length and at 0 K. A negative energy favours the boundary over the guest's lowest site in the bulk. In 20 tests, twice the area moved such an energy by about 0.04 eV on average (3 to 6% of the mean size), and by 0.2 eV at most. The lab check above isn't of these energies.", "sort": "an added atom", "distance_from_the_boundary's_plane_A": 0.02, "segregation_energy_eV": {"r²SCAN": -0.19, "PBEsol": -0.14, "RPBE": -0.15}}, "by_coverage": [{"guests_per_nm2": 1.56, "guests'_spacing_along_their_rows_and_between_those_A": [8.0, 8.0], "doubts": ["Some of these results are doubtful; see the notes after them."], "results": {"r²SCAN": {"specific_resistance_fOhm_m2": 0.192, "conductance_per_fOhm_m2": 0.9125, "perfect_crystal's_ballistic_conductance_per_fOhm_m2": 1.11, "percent_of_channels_reflected": 17.6, "percent_that_must_reflect_for_want_of_a_channel_at_the_same_wavevector_of_this_cell": 2.0, "program's_estimate_of_the_k_sum's_error_in_the_conductance_percent": 0.2}, "PBEsol": {"specific_resistance_fOhm_m2": 0.189, "conductance_per_fOhm_m2": 0.9176, "perfect_crystal's_ballistic_conductance_per_fOhm_m2": 1.11, "percent_of_channels_reflected": 17.3, "percent_that_must_reflect_for_want_of_a_channel_at_the_same_wavevector_of_this_cell": 2.0, "program's_estimate_of_the_k_sum's_error_in_the_conductance_percent": 0.3}, "LAK": {"specific_resistance_fOhm_m2": 0.196, "conductance_per_fOhm_m2": 0.9076, "perfect_crystal's_ballistic_conductance_per_fOhm_m2": 1.1, "percent_of_channels_reflected": 17.8, "percent_that_must_reflect_for_want_of_a_channel_at_the_same_wavevector_of_this_cell": 2.0, "program's_estimate_of_the_k_sum's_error_in_the_conductance_percent": 0.3}}, "clean_boundary's_specific_resistance_fOhm_m2": {"r²SCAN": 0.158, "PBEsol": 0.16, "LAK": 0.156}, "added_resistance_fOhm_m2": {"r²SCAN": 0.034, "PBEsol": 0.029, "LAK": 0.04}, "added_as_percent_of_the_clean": {"r²SCAN": 22, "PBEsol": 18, "LAK": 26}, "agreement": "All 3 methods with a value have it raise the resistance, by 18% to 26%.", "in_r²SCAN": {"guest's_neighbours_within_1.25_times_its_shortest_bonds_A": {"Cu": [1.71, 1.71, 1.71, 1.71]}, "widening_over_the_clean_boundary_A": 0.04, "grains'_slide_from_the_start_A": 0.08, "largest_change_in_a_distance_under_3.5_A_from_the_start_A": 0.09, "guest's_Bader_charge_e": -0.27}, "notes_on_the_results": {"doubts": ["In r²SCAN and PBEsol and LAK this cell or the clean one lacks the second, refined self-consistent run, so their difference is less sure."]}}, {"guests_per_nm2": 3.13, "guests'_spacing_along_their_rows_and_between_those_A": [5.7, 5.7], "doubts": ["Some of these results are doubtful; see the notes after them."], "results": {"r²SCAN": {"specific_resistance_fOhm_m2": 0.237, "conductance_per_fOhm_m2": 0.8764, "perfect_crystal's_ballistic_conductance_per_fOhm_m2": 1.11, "percent_of_channels_reflected": 20.8, "percent_that_must_reflect_for_want_of_a_channel_at_the_same_wavevector_of_this_cell": 5.0, "program's_estimate_of_the_k_sum's_error_in_the_conductance_percent": 0.3}, "PBEsol": {"specific_resistance_fOhm_m2": 0.228, "conductance_per_fOhm_m2": 0.8852, "perfect_crystal's_ballistic_conductance_per_fOhm_m2": 1.11, "percent_of_channels_reflected": 20.2, "percent_that_must_reflect_for_want_of_a_channel_at_the_same_wavevector_of_this_cell": 5.0, "program's_estimate_of_the_k_sum's_error_in_the_conductance_percent": 0.3}, "LAK": {"specific_resistance_fOhm_m2": 0.246, "conductance_per_fOhm_m2": 0.868, "perfect_crystal's_ballistic_conductance_per_fOhm_m2": 1.1, "percent_of_channels_reflected": 21.3, "percent_that_must_reflect_for_want_of_a_channel_at_the_same_wavevector_of_this_cell": 5.0, "program's_estimate_of_the_k_sum's_error_in_the_conductance_percent": 0.3}}, "clean_boundary's_specific_resistance_fOhm_m2": {"r²SCAN": 0.158, "PBEsol": 0.16, "LAK": 0.156}, "added_resistance_fOhm_m2": {"r²SCAN": 0.079, "PBEsol": 0.068, "LAK": 0.089}, "added_as_percent_of_the_clean": {"r²SCAN": 50, "PBEsol": 43, "LAK": 57}, "agreement": "All 3 methods with a value have it raise the resistance, by 43% to 57%.", "in_r²SCAN": {"guest's_neighbours_within_1.25_times_its_shortest_bonds_A": {"Cu": [1.71, 1.71, 1.71, 1.71]}, "widening_over_the_clean_boundary_A": 0.07, "grains'_slide_from_the_start_A": 0.03, "largest_change_in_a_distance_under_3.5_A_from_the_start_A": 0.09, "guest's_Bader_charge_e": -0.27}, "notes_on_the_results": {"doubts": ["In r²SCAN and PBEsol and LAK this cell or the clean one lacks the second, refined self-consistent run, so their difference is less sure."]}}], "the_boundary": {"about": "In r²SCAN, for the clean boundary in the periodic bicrystal. A bond joins atoms within 3.05 Å. An atom is disturbed if its neighbours lie, as a root mean square, over a tenth of the shortest bond from their places in either grain.", "lattice_constants_A": [3.576, 3.576, 3.576], "energy_J_m2": 0.824, "excess_volume_A3_per_A2": 0.3, "repeat's_area_A2": 32.0, "the_boundary's_plane_is": "no mirror or glide plane", "disturbed_atoms_per_nm2": 31.3, "net_bonds_missing_per_nm2": 25.0, "shortest_distances_A": {"bicrystal": {"Cu–Cu": 2.35}, "bulk": {"Cu–Cu": 2.53}}}, "structure_at_3.13_guests_per_nm2": {"guest's_place_among_the_atoms_between_counted_from_0": 30, "repeat_in_the_plane_A": [[5.6536, 0.0, 0.0], [0.0, 5.6536, 0.0]], "lower_crystal": {"fills_the_heights_below_A": 2.838, "vectors_A": [[-1.1307, 2.2614, 0.0], [-2.2614, -1.1307, 0.0], [1.6961, -0.5654, 1.7878]], "atoms_A": [["Cu", 4.816, 3.105, 5.52]]}, "atoms_between_A": [["Cu", 3.121, 3.672, 3.735], ["Cu", 0.859, 2.541, 3.735], ["Cu", 4.252, 1.41, 3.735], ["Cu", 1.99, 0.279, 3.735], ["Cu", 5.382, 4.802, 3.734], ["Cu", 4.818, 3.109, 5.528], ["Cu", 2.556, 1.977, 5.526], ["Cu", 0.294, 0.844, 5.528], ["Cu", 3.688, 5.367, 5.526], ["Cu", 1.424, 4.239, 5.527], ["Cu", 4.253, 1.411, 7.312], ["Cu", 0.86, 2.544, 7.312], ["Cu", 1.991, 0.28, 7.315], ["Cu", 3.122, 3.675, 7.316], ["Cu", 5.384, 4.804, 7.325], ["Cu", 2.558, 1.978, 9.09], ["Cu", 0.296, 0.856, 9.104], ["Cu", 4.819, 3.1, 9.105], ["Cu", 3.683, 5.373, 9.108], ["Cu", 1.432, 4.238, 9.109], ["Cu", 5.384, 4.808, 10.857], ["Cu", 3.119, 3.652, 10.9], ["Cu", 1.998, 0.307, 10.903], ["Cu", 0.89, 2.53, 10.906], ["Cu", 4.226, 1.426, 10.907], ["Cu", 1.374, 4.28, 12.638], ["Cu", 3.74, 5.324, 12.646], ["Cu", 4.887, 3.118, 12.657], ["Cu", 0.23, 0.846, 12.665], ["Cu", 2.567, 1.988, 12.871], ["H", 2.527, 4.864, 13.755], ["Cu", 5.403, 4.826, 14.639], ["Cu", 0.891, 1.51, 14.845], ["Cu", 4.273, 2.505, 14.853], ["Cu", 2.067, 3.653, 14.864], ["Cu", 3.11, 0.365, 14.872], ["Cu", 0.311, 3.166, 16.603], ["Cu", 4.861, 0.849, 16.604], ["Cu", 1.43, 5.395, 16.607], ["Cu", 3.739, 4.274, 16.61], ["Cu", 2.583, 2.009, 16.653], ["Cu", 3.152, 0.308, 18.401], ["Cu", 2.018, 3.71, 18.402], ["Cu", 4.29, 2.574, 18.405], ["Cu", 0.881, 1.443, 18.406], ["Cu", 5.412, 4.835, 18.42], ["Cu", 2.586, 2.009, 20.185], ["Cu", 3.715, 4.27, 20.194], ["Cu", 1.457, 5.402, 20.195], ["Cu", 4.846, 0.879, 20.198], ["Cu", 0.326, 3.14, 20.198], ["Cu", 4.281, 2.575, 21.982], ["Cu", 3.151, 0.315, 21.984], ["Cu", 2.023, 3.704, 21.984], ["Cu", 0.892, 1.445, 21.982], ["Cu", 5.413, 4.837, 21.984], ["Cu", 0.326, 3.141, 23.775], ["Cu", 4.849, 0.881, 23.775], ["Cu", 3.718, 4.272, 23.775], ["Cu", 2.587, 2.011, 23.777], ["Cu", 1.457, 5.403, 23.775]], "upper_crystal": {"fills_the_heights_above_A": 24.672, "vectors_A": [[-2.2614, 1.1307, 0.0], [-1.1307, -2.2614, 0.0], [1.6961, 0.5654, 1.7878]], "atoms_A": [["Cu", 2.588, 2.011, 20.203]]}}, "run_times": ["r²SCAN relaxation between two leads, in our DFT code (100 atoms): 19 s on one H200.", "r²SCAN relaxation of a bicrystal and its third vector, in our DFT code, 3 runs (76 to 151 atoms): 89 to 454 s each on 32 vCPUs (AMD EPYC, AMD EPYC 9755).", "r²SCAN relaxation between two leads, in our DFT code (201 atoms): 865 s on 32 vCPUs (AMD EPYC 9755).", "r²SCAN transmission in our DFT code, 2 runs (141 to 281 atoms): 132 to 369 s each on one H100.", "PBEsol transmission in our DFT code, 3 runs (140 to 281 atoms): 142 to 484 s each on one H100.", "LAK transmission in our DFT code, 2 runs (141 to 281 atoms): 171 to 599 s each on one H100.", "r²SCAN transmission in our DFT code (140 atoms): 3,004 s on 32 vCPUs (Intel Xeon).", "LAK transmission in our DFT code (140 atoms): 1,761 s on 32 vCPUs (AMD EPYC).", "r²SCAN relaxation of a bicrystal and its third vector, in our DFT code (75 atoms): 193 s on 16 vCPUs (AMD EPYC 9755).", "r²SCAN relaxation between two leads, in our DFT code (101 atoms): 15 s on one H100."]}